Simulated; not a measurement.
{"material": "NaCu4S4", "space_group": "P-3m1 (164)", "method": "Plane-wave PAW DFT in our DFT code, on a perfect, fully ordered crystal, which may really be disordered, or stable only at another pressure or temperature. The main method, r²SCAN, relaxed it at 0 K within its space group, and searched its primitive cell for a lower electronic or magnetic state. Its Fermi surface is in r²SCAN, PBEsol, LAK (the meta-GGA of Lebeda, Aschebrock and Kümmel) and HSE06, all from that structure and any moments, with no further search. Spin–orbit coupling is left out unless it's named. The interpolated bands were cut into sheets at a row of energies, for a thermal mean at 295 K, and Chambers's formula was summed over the electrons' semiclassical orbits on them, without magnetic breakdown. Except in any section on phonons, the scattering isn't calculated. Every state is assumed to have either the same mean free path λ or the same relaxation time, whose size then cancels from the weak-field Hall coefficient. The Hall tensors for assumed scattering in r²SCAN, PBEsol, LAK and HSE06, at 295 and 0 K, and any bands' parts of them, come instead from further runs, in which our own code summed the weak-field limit of Chambers's formula over the sheets' triangles, with no orbits. Those sheets were cut at the usual accuracy.", "definitions": "The Hall tensor R is that of E = (R B) × J, and is negative for electrons. Its mean is a third of its trace. The Hall density is 1/|eR|, from that mean, and counts the carriers only for a single round pocket. ρλ is the resistivity times an equal path, and its mean is that of the mean conductivity. The Hall mobility is the size of the mean R over the mean resistivity, so in an anisotropic metal it mixes directions. It's left out where the anisotropy is extreme, or puts it above the mobility for every choice of axes. The ballistic conductance is per area of the named plane. x lies along a, y in the plane of a and b, and z at right angles to both.", "tests": "Our tests, as shares of a Hall tensor's largest component (or of 0.5e-10 m³/C, if that is more), for assumed scattering: in the main method, finer meshes and sheets moved about 4,000 metals' tensors at 0 K by a median 0.3%, about one in 100 by over 10%, and the worst by 56%. Our own sum over the triangles stands in for the orbits where the usual sheets failed, where ρλ differs over tenfold between directions, or where the tensors at 0 and 295 K lie very far apart. In PBEsol, VASP with BoltzTraP2 repeated 131 cells of up to 8 atoms within a median 2.5% for equal paths and 5% for equal times, though a tenth were over about 20% off, and the worst 73%. The finer settings moved the mean transverse magnetoresistance at 100 T nm by a median 0.3% of itself and up to 20%, where it's over 0.001%. HSE06's k-mesh is twice as coarse as the others', and neither it nor the phonons' meshes were tested.", "lab_check": "Our Hall coefficients missed their lab check, which was fixed beforehand for equal paths. In 15 nonmagnetic compounds at room temperature, two of them silicides and none an aluminide, the main method's differed from the measured ones by a median 59%, with one sign wrong, and 5 of 14 elements' signs were wrong too. For equal times the compounds' differed by 57%, with no sign wrong. With the phonons' own scattering they differed by 39%, with no sign wrong, in the 14 that gave a value. Most of the measurements are of films or were read off figures, and three doubtful ones were left out. Other studies of three of our worst misses, which we looked for only afterwards, differ from those used by up to tenfold and lie nearer to ours, so these figures may overstate our errors up to twofold.", "doubts": ["Some of these results are doubtful; see the notes after them."], "with_the_phonons'_scattering": "Its phonons weren't calculated, so its stability is unchecked too.", "Hall_coefficient_at_295_K_for_assumed_scattering_1e-10_m3_C": {"r²SCAN": {"equal_mean_free_paths": {"field along a": 6.49, "field along c": 10.2, "mean": 7.72}, "equal_relaxation_times": {"field along a": 10.3, "field along c": 10.6, "mean": 10.4}}, "PBEsol": {"equal_mean_free_paths": {"field along a": 6.67, "field along c": 10.2, "mean": 7.86}, "equal_relaxation_times": {"field along a": 9.88, "field along c": 10.7, "mean": 10.2}}, "LAK": {"equal_mean_free_paths": {"field along a": 6.59, "field along c": 10.1, "mean": 7.77}, "equal_relaxation_times": {"field along a": 10.7, "field along c": 10.5, "mean": 10.6}}, "HSE06": {"equal_mean_free_paths": {"field along a": 7.84, "field along c": 10.3, "mean": 8.65}, "equal_relaxation_times": {"field along a": 13.6, "field along c": 9.97, "mean": 12.4}}}, "its_mean_for_equal_paths": {"sign": "All 4 methods with a value have it positive, though they share that assumption.", "range_across_methods_1e-10_m3_C": 0.93, "as_percent_of_their_mean_size": 12.0}, "from_that_mean": {"r²SCAN": {"sign": "as of holes", "Hall_density_1e22_per_cm3": 0.809, "Hall_density_per_atom": 0.136}, "PBEsol": {"sign": "as of holes", "Hall_density_1e22_per_cm3": 0.794, "Hall_density_per_atom": 0.133}, "LAK": {"sign": "as of holes", "Hall_density_1e22_per_cm3": 0.803, "Hall_density_per_atom": 0.135}, "HSE06": {"sign": "as of holes", "Hall_density_1e22_per_cm3": 0.722, "Hall_density_per_atom": 0.121}}, "by_band_in_r²SCAN_for_equal_paths": {"about": "The bands near the Fermi level, upwards in energy, but for those with next to no part. Two that a screw axis sticks together on a face of the zone count as one.", "bands": [{"percent_of_the_conductivity": 8.4, "part_of_the_mean_Hall_coefficient_1e-10_m3_C": 0.971}, {"percent_of_the_conductivity": 10.0, "part_of_the_mean_Hall_coefficient_1e-10_m3_C": 1.09}, {"percent_of_the_conductivity": 13.5, "part_of_the_mean_Hall_coefficient_1e-10_m3_C": 1.54}, {"percent_of_the_conductivity": 16.5, "part_of_the_mean_Hall_coefficient_1e-10_m3_C": 1.17}, {"percent_of_the_conductivity": 20.1, "part_of_the_mean_Hall_coefficient_1e-10_m3_C": 2.06}, {"percent_of_the_conductivity": 31.6, "part_of_the_mean_Hall_coefficient_1e-10_m3_C": 0.88}]}, "magnetoresistance": {"about": "The rise of the resistivity in a field, in % and to no finer than 0.001, for equal paths. It depends only on the field times the path. A mean is over fields and currents along x, y and z. These values have no lab check.", "transverse_mean": {"r²SCAN": {"100 T nm": 1.0, "1000 T nm": 45.0}, "PBEsol": {"100 T nm": 1.1, "1000 T nm": 47.0}, "LAK": {"100 T nm": 0.95, "1000 T nm": 43.0}, "HSE06": {"100 T nm": 0.99, "1000 T nm": 44.0}}, "longitudinal_mean": {"r²SCAN": {"100 T nm": 1.6, "1000 T nm": 34.0}, "PBEsol": {"100 T nm": 1.6, "1000 T nm": 32.0}, "LAK": {"100 T nm": 1.6, "1000 T nm": 35.0}, "HSE06": {"100 T nm": 1.5, "1000 T nm": 32.0}}, "in_r²SCAN_at_100_T_nm": {"field along x": {"current along x": 0.016, "current along y": 0.009, "current along z": 2.3}, "field along y": {"current along x": 0.01, "current along y": 0.016, "current along z": 2.3}, "field along z": {"current along x": 0.68, "current along y": 0.68, "current along z": 4.9}}}, "Fermi_surface": {"r²SCAN": {"rho_lambda_1e-16_ohm_m2": {"along a": 18.7, "along c": 3650.0, "mean": 27.9}, "mean_speed_1e5_m_s": 4.66, "ballistic_conductance_1e15_S_m2": {"(0001)": 0.0215, "(10-10)": 0.341, "(11-20)": 0.342, "(10-11)": 0.33}}, "PBEsol": {"rho_lambda_1e-16_ohm_m2": {"along a": 18.8, "along c": 3430.0, "mean": 28.0}, "mean_speed_1e5_m_s": 4.62, "ballistic_conductance_1e15_S_m2": {"(0001)": 0.0216, "(10-10)": 0.34, "(11-20)": 0.34, "(10-11)": 0.329}}, "LAK": {"rho_lambda_1e-16_ohm_m2": {"along a": 18.6, "along c": 3700.0, "mean": 27.9}, "mean_speed_1e5_m_s": 4.49, "ballistic_conductance_1e15_S_m2": {"(0001)": 0.0216, "(10-10)": 0.342, "(11-20)": 0.342, "(10-11)": 0.33}}, "HSE06": {"rho_lambda_1e-16_ohm_m2": {"along a": 18.8, "along c": 2920.0, "mean": 28.1}, "mean_speed_1e5_m_s": 5.49, "ballistic_conductance_1e15_S_m2": {"(0001)": 0.0239, "(10-10)": 0.339, "(11-20)": 0.34, "(10-11)": 0.328}}}, "at_0_K": {"Hall_coefficient_1e-10_m3_C": {"r²SCAN": {"equal_mean_free_paths": {"field along a": 6.22, "field along c": 10.1, "mean": 7.52}, "equal_relaxation_times": {"field along a": 10.0, "field along c": 10.6, "mean": 10.2}}}, "largest_change_of_a_component_with_finer_meshes_and_sheets_in_r²SCAN": {"equal_mean_free_paths": {"1e-10_m3_C": 0.045, "percent_of_the_largest_component": 0.4}, "equal_relaxation_times": {"1e-10_m3_C": 0.16, "percent_of_the_largest_component": 1.5}}}, "copper_calculated_likewise": {"Hall_coefficient_at_295_K_1e-10_m3_C": {"with_the_phonons'_scattering": {"r²SCAN": -0.399, "PBEsol": -0.389, "RPBE": -0.477}, "equal_mean_free_paths": {"r²SCAN": -0.357, "PBEsol": -0.358, "LAK": -0.35, "HSE06": -0.375}, "equal_relaxation_times": {"r²SCAN": -0.452, "PBEsol": -0.453, "LAK": -0.444, "HSE06": -0.472}}, "transverse_magnetoresistance_at_100_T_nm_percent": {"r²SCAN": 0.027, "PBEsol": 0.027, "LAK": 0.027, "HSE06": 0.028}}, "structure_in_r²SCAN": {"conventional_cell": {"lengths_A": [3.7957, 3.7957, 12.0837], "angles_deg": [90.0, 90.0, 120.0]}, "primitive_vectors_A": [[3.7957, 0.0, 0.0], [-1.8978, 3.2871, 0.0], [0.0, 0.0, 12.0837]], "fractional_sites": [["Na", 0.0, 0.0, 0.0], ["Cu", 0.3333, 0.6667, 0.1867], ["Cu", 0.6667, 0.3333, 0.8133], ["Cu", 0.3333, 0.6667, 0.6475], ["Cu", 0.6667, 0.3333, 0.3525], ["S", 0.0, 0.0, 0.4128], ["S", 0.0, 0.0, 0.5872], ["S", 0.3333, 0.6667, 0.8406], ["S", 0.6667, 0.3333, 0.1594]]}, "notes_on_the_results": {"doubts": ["In HSE06 the program warned of a possible lower state, with a gap or unpaired spins, though true metals can get that warning too. None was searched for.", "In r²SCAN its ρλ differs 200-fold between directions, so a polycrystal's Hall coefficient can lie far from this mean.", "In r²SCAN, PBEsol, LAK and HSE06 it conducts so poorly in some direction that the Hall components with the current or the Hall voltage along it, and so their mean, may be numerically unsure."]}, "run_times": ["r²SCAN relaxation of the crystal, with a search for lower electronic states, in our DFT code (9 atoms): 285 s on 32 vCPUs (Intel Xeon).", "r²SCAN Fermi sheets at 295 K, with their orbits in a magnetic field, in our DFT code (9 atoms): 62 s on 16 vCPUs (AMD EPYC).", "r²SCAN Fermi sheets at 0 K, with their orbits in a magnetic field, in our DFT code, 2 runs (9 atoms): 20 to 26 s each on 16 vCPUs (AMD EPYC, AMD EPYC 9755).", "PBEsol Fermi sheets at 295 K, with their orbits in a magnetic field, in our DFT code (9 atoms): 51 s on 16 vCPUs (Intel Xeon).", "LAK Fermi sheets at 295 K, with their orbits in a magnetic field, in our DFT code (9 atoms): 37 s on 16 vCPUs (AMD EPYC).", "HSE06 Fermi sheets at 295 K, with their orbits in a magnetic field, in our DFT code (9 atoms): 40 s on 16 vCPUs (AMD EPYC).", "r²SCAN Fermi sheets at 295 K, for the sum over their triangles, in our DFT code (9 atoms): 152 s on 16 vCPUs (AMD EPYC).", "PBEsol Fermi sheets at 295 K, for the sum over their triangles, in our DFT code (9 atoms): 31 s on 16 vCPUs (AMD EPYC).", "LAK Fermi sheets at 295 K, for the sum over their triangles, in our DFT code (9 atoms): 61 s on 16 vCPUs (AMD EPYC).", "HSE06 Fermi sheets at 295 K, for the sum over their triangles, in our DFT code (9 atoms): 584 s on 16 vCPUs (Intel Xeon).", "r²SCAN Fermi sheets at 0 K, for the sum over their triangles, in our DFT code (9 atoms): 51 s on 16 vCPUs (Intel Xeon)."]}